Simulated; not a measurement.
{"formula": "Ba4Fe4O11", "space_group": "P1", "property": "relaxed structure and formation energy", "method": {"name": "r²SCAN+U (U = 2.5 eV on Fe)", "program": "dft", "known_error": "On oxides and halides with a U in our tests, it missed measured formation enthalpies by 0.03 eV per atom and volumes by 1% on average. Its competing phases and elements may have used any of our builds. Put on one zero, their energies agreed within 0.13 meV per atom in nine of ten, but about one magnetic run in fifty ended in another state."}, "notes": ["A learned potential took the relaxation's first steps, and DFT finished it. No distortion of lower symmetry was looked for, except any that an order of spins or orbitals brings, so the crystal may be unstable against one.", "The hull is built from a list of measured and predicted phases of these elements, in the same method. Most of those were relaxed by a learned potential and then loosely by DFT, which in a few left the potential's cell as it was.", "The energies of the metals with a U, and of O₂, F₂ and Cl₂, each have a shift that is fitted to measured formation enthalpies.", "A label such as Ba1 counts that element's sites, in the structure's order.", "The formation energy is relative to bcc Ba, Fe's fitted energy and O₂'s fitted energy.", "The relaxed crystal is itself among the listed phases, one from the Materials Project.", "In our tests on oxides, the gap in r²SCAN with a U missed measured ones by 0.5 eV on average, and was about as often too wide as too narrow.", "r²SCAN+U can choose the wrong magnetic order, or give one to a crystal that really has none."], "caution": "Some of these results are doubtful; see the notes after them.", "structure": {"cell": {"a": 5.695, "b": 5.731, "c": 28.098, "alpha": 90.6, "beta": 89.83, "gamma": 119.94}, "sites": [["Ba", "1a", 0, 0, 0], ["Ba", "1a", -0.0057, 0.011, 0.8437], ["Ba", "1a", -0.0079, 0.9995, 0.3362], ["Ba", "1a", -0.0067, -0.0023, 0.5063], ["Ba", "1a", 0.328, 0.6672, 0.2504], ["Ba", "1a", 0.3319, 0.684, 0.7582], ["Ba", "1a", 0.3263, 0.6684, 0.5887], ["Ba", "1a", 0.3393, 0.6768, 0.0926], ["Ba", "1a", 0.6451, 0.3242, 0.4218], ["Ba", "1a", 0.6542, 0.3277, 0.6758], ["Ba", "1a", 0.665, 0.3343, 0.173], ["Ba", "1a", 0.6603, 0.3378, 0.9214], ["Fe", "1a", 0.026, 0.0529, 0.1278], ["Fe", "1a", 0.2942, 0.6476, 0.4719], ["Fe", "1a", 0.297, 0.6509, 0.3727], ["Fe", "1a", 0.3249, 0.6519, 0.9713], ["Fe", "1a", 0.3241, 0.6817, 0.8752], ["Fe", "1a", 0.6476, 0.2942, 0.0418], ["Fe", "1a", 0.6588, 0.3214, 0.5511], ["Fe", "1a", 0.6679, 0.3411, 0.2926], ["Fe", "1a", 0.6612, 0.3487, 0.8004], ["Fe", "1a", 0.9765, 0.9718, 0.6221], ["Fe", "1a", 0.9832, 0.9864, 0.7231], ["Fe", "1a", 0.998, 1.0047, 0.2204], ["O", "1a", 0.0018, 0.5018, 0.8401], ["O", "1a", 0.1444, 0.8613, 0.1637], ["O", "1a", 0.1685, 0.3378, 0.1739], ["O", "1a", 0.1523, 0.8845, 0.6751], ["O", "1a", 0.1706, 0.3599, 0.9318], ["O", "1a", 0.1705, 0.8167, 0.917], ["O", "1a", 0.1936, 0.3862, 0.4224], ["O", "1a", 0.1943, 0.8124, 0.4239], ["O", "1a", 0.3173, 0.1697, 0.5877], ["O", "1a", 0.3161, 0.1844, 0.7526], ["O", "1a", 0.3223, 0.1585, 0.2595], ["O", "1a", 0.3283, 0.1679, 0.0875], ["O", "1a", 0.4929, 0.9881, 0.0027], ["O", "1a", 0.4837, 0.5107, 0.8416], ["O", "1a", 0.4825, 0.9746, 0.5038], ["O", "1a", 0.485, 0.5134, 0.5007], ["O", "1a", 0.4998, 0.0145, 0.8357], ["O", "1a", 0.4897, 0.5151, 0.3443], ["O", "1a", 0.4877, 0.9754, 0.3458], ["O", "1a", 0.5303, 0.5194, 0.0124], ["O", "1a", 0.6053, 0.8035, 0.9232], ["O", "1a", 0.7123, 0.8604, 0.1624], ["O", "1a", 0.7107, 0.8765, 0.6759], ["O", "1a", 0.8108, 0.6551, 0.587], ["O", "1a", 0.8133, 0.1561, 0.2557], ["O", "1a", 0.8233, 0.6666, 0.7596], ["O", "1a", 0.8205, 0.663, 0.2542], ["O", "1a", 0.8463, 0.1778, 0.0871], ["O", "1a", 0.8273, 0.1723, 0.592], ["O", "1a", 0.8501, 0.1873, 0.7514], ["O", "1a", 0.9678, 0.4804, 0.5067], ["O", "1a", 0.9685, 0.4879, 0.3385], ["O", "1a", 1.0138, 0.523, 0.0097]], "relaxed_in": "r²SCAN+U (U = 2.5 eV on Fe)", "before_relaxation": {"source": "a calculated one from the Materials Project", "space_group": "P1", "cell": {"a": 5.769, "b": 5.796, "c": 28.44, "alpha": 90.2, "beta": 90.05, "gamma": 119.77}, "sites": [["Ba", "1a", 0, 0, 0], ["Ba", "1a", 0.0007, 0.0009, 0.8471], ["Ba", "1a", 0.0027, 0.9999, 0.3382], ["Ba", "1a", 0.0059, 0.0043, 0.5079], ["Ba", "1a", 0.333, 0.6628, 0.2527], ["Ba", "1a", 0.337, 0.6719, 0.761], ["Ba", "1a", 0.3381, 0.6718, 0.5903], ["Ba", "1a", 0.3391, 0.6773, 0.0949], ["Ba", "1a", 0.6518, 0.3259, 0.4231], ["Ba", "1a", 0.662, 0.3198, 0.6756], ["Ba", "1a", 0.6662, 0.3299, 0.177], ["Ba", "1a", 0.6668, 0.3335, 0.9228], ["Fe", "1a", 0.0278, 0.0535, 0.13], ["Fe", "1a", 0.3043, 0.6508, 0.4746], ["Fe", "1a", 0.3066, 0.6527, 0.3727], ["Fe", "1a", 0.3271, 0.6541, 0.9722], ["Fe", "1a", 0.3335, 0.6666, 0.8782], ["Fe", "1a", 0.6479, 0.2952, 0.0442], ["Fe", "1a", 0.6609, 0.3264, 0.5494], ["Fe", "1a", 0.6624, 0.3293, 0.2983], ["Fe", "1a", 0.6663, 0.3313, 0.8006], ["Fe", "1a", 0.9854, 0.9712, 0.6238], ["Fe", "1a", 0.9879, 0.9738, 0.7259], ["Fe", "1a", 0.997, 0.996, 0.2218], ["O", "1a", 0.0075, 0.5007, 0.841], ["O", "1a", 0.1471, 0.8561, 0.167], ["O", "1a", 0.1663, 0.3299, 0.1767], ["O", "1a", 0.1671, 0.8903, 0.6749], ["O", "1a", 0.1784, 0.3562, 0.9301], ["O", "1a", 0.1799, 0.8104, 0.9227], ["O", "1a", 0.2172, 0.3885, 0.4233], ["O", "1a", 0.2206, 0.8311, 0.4246], ["O", "1a", 0.3281, 0.1688, 0.5902], ["O", "1a", 0.3279, 0.1729, 0.7556], ["O", "1a", 0.3325, 0.1582, 0.2601], ["O", "1a", 0.3354, 0.172, 0.0893], ["O", "1a", 0.4925, 0.9844, 0.0072], ["O", "1a", 0.4936, 0.5008, 0.8409], ["O", "1a", 0.5021, 0.9928, 0.5082], ["O", "1a", 0.5055, 0.5104, 0.5056], ["O", "1a", 0.5059, 0.0112, 0.8375], ["O", "1a", 0.5062, 0.5084, 0.3419], ["O", "1a", 0.5063, 0.9942, 0.3435], ["O", "1a", 0.5166, 0.5099, 0.0138], ["O", "1a", 0.6303, 0.8099, 0.9227], ["O", "1a", 0.7105, 0.8546, 0.1661], ["O", "1a", 0.7228, 0.8837, 0.6757], ["O", "1a", 0.8214, 0.649, 0.5899], ["O", "1a", 0.8224, 0.1554, 0.2581], ["O", "1a", 0.8255, 0.6477, 0.7597], ["O", "1a", 0.8289, 0.6606, 0.2568], ["O", "1a", 0.8386, 0.1732, 0.0893], ["O", "1a", 0.8433, 0.1725, 0.5931], ["O", "1a", 0.8472, 0.174, 0.7555], ["O", "1a", 0.9822, 0.4863, 0.5088], ["O", "1a", 0.9817, 0.4912, 0.3389], ["O", "1a", 0.9931, 0.5103, 0.0138]]}}, "values": {"formation_energy_eV_per_atom": -2.269, "energy_above_hull_meV_per_atom": 14, "band_gap_eV": 0.69, "gap_is_direct": false, "least_direct_gap_eV": 0.76, "density_g_per_cm3": 5.95, "volume_Å3_per_atom": 13.94, "magnetic_order": "ferrimagnetic", "kind_of_order_is_decided_in_this_method": false, "net_moment_μB_per_formula_unit": 0.0, "dimensions_of_bonding": 3, "is_polar": true, "nearest_neighbours_Å": {"Fe–O": 1.79, "Ba–O": 2.64}, "neighbours": {"Ba1, Ba3, Ba4, Ba6 and Ba11": "11 O at 2.64 to 3.14 Å", "Ba2 and Ba12": "12 O at 2.77 to 3.05 Å", "Ba5": "12 O at 2.69 to 3.12 Å [BaO₁₂ cuboctahedron]", "Ba7": "11 O at 2.80 to 3.09 Å", "Ba8 and Ba9": "10 O at 2.69 to 2.98 Å", "Ba10": "10 O at 2.71 to 3.03 Å", "Fe1 and Fe11": "5 O at 1.84 to 1.91 Å [FeO₅ square pyramid]", "Fe2 and Fe3": "5 O at 1.79 to 1.94 Å and 1 Fe at 2.79 Å [FeO₅ square pyramid]", "Fe4": "6 O at 1.82 to 2.21 Å [FeO₆ octahedron, uneven bonds, angles 75 to 97°]", "Fe5": "6 O (5 at 1.84 to 2.00 and 1 at 2.27 Å) [FeO₆ octahedron, uneven bonds, angles 73 to 97°]", "Fe6": "5 O at 1.87 to 2.04 Å [FeO₅ square pyramid]", "Fe7, Fe9 and Fe12": "6 O at 1.93 to 2.31 Å [FeO₆ octahedron, uneven bonds, angles 70 to 97°]", "Fe8": "6 O (4 at 1.93 to 1.96 and 2 at 2.26 to 2.36 Å) [FeO₆ octahedron, uneven bonds, angles 82 to 96°]", "Fe10": "5 O at 1.85 to 2.01 Å [FeO₅ square pyramid]", "O1, O9, O11, O12, O13, O14, O17, O20, O24, O25, O26, O27, O28, O29, O31, O32 and O33": "2 Fe at 1.85 to 2.05 Å (163 to 178° apart) and 4 Ba at 2.71 to 3.05 Å", "O2, O5, O6 and O22": "2 Fe (1 at 1.82 to 1.86 and 1 at 2.13 to 2.27 Å) (81 to 83° apart) and 4 Ba at 2.64 to 3.12 Å", "O3, O4, O7, O8, O21 and O23": "2 Fe at 1.89 to 2.12 Å (81 to 93° apart) and 4 Ba at 2.69 to 3.14 Å", "O10, O15, O16, O18, O19 and O30": "2 Fe (1 at 1.79 to 1.85 and 1 at 2.17 to 2.36 Å) (165 to 170° apart) and 4 Ba at 2.71 to 3.07 Å"}, "shortest_distances_of_other_pairs_Å": {"Fe–Fe": 2.62, "Ba–Fe": 3.26, "Ba–Ba": 3.92}, "lowest_mixture_of_other_formulas": [{"formula": "BaFeO3", "space_group": "R3m", "share_of_atoms": 0.526, "formation_energy_eV_per_atom": -2.208}, {"formula": "Ba2Fe2O5", "space_group": "P2_1/c", "share_of_atoms": 0.474, "formation_energy_eV_per_atom": -2.365, "structure_is_from": "the Materials Project"}], "energy_above_that_mixture_meV_per_atom": 14}, "notes_on_the_results": {"notes": ["Through its 10 to 12 O, each Ba shares faces with 6 to 7 Ba and 3 to 8 Fe, edges with 0 to 1 Ba and 0 to 4 Fe, and corners with 7 to 12 Ba and 0 to 3 Fe. Through its 5 to 6 O, each Fe shares faces with 3 to 8 Ba and 0 to 1 Fe, edges with 0 to 4 Ba and 0 to 1 Fe, and corners with 0 to 3 Ba and 2 to 6 Fe (Fe–O–Fe 163 to 178°).", "Another structure of this formula, one built by analogy with a form of Sr₄Fe₄O₁₁, in space group Cmmm, lies 6 meV per atom above the crystal.", "The magnetic order is undecided, since the lowest states are too close to rank with confidence. Its opposed Fe moments are equal, as in an antiferromagnet, and it counts as ferrimagnetic only because no symmetry relates their sites.", "Occupations of the d shells' natural orbitals, out of 1 for each spin, with U = 2.5 eV on Fe: Fe1, majority 1.00, 0.99 × 2, 0.98, 0.69 and minority 0.39, 0.35, 0.20, 0.19, 0.16; Fe2, majority 1.00, 0.99 × 2, 0.98, 0.68 and minority 0.39, 0.33, 0.21, 0.20, 0.18; Fe3, majority 1.00, 0.99 × 2, 0.98, 0.68 and minority 0.38, 0.32, 0.21 × 2, 0.18; Fe4, majority 1.00, 0.99 × 2, 0.98, 0.69 and minority 0.39, 0.31, 0.18, 0.17, 0.16. Other sites are left out.", "The electrons with a U may settle in several states, and this is the lowest that a search found in this cell.", "The band gap runs from the top of the valence bands at Γ in the spin of the negative moments to the bottom of the conduction bands at the zone-boundary point k = (0.5, −0.5, 0) in the other. The least direct gap within one spin lies at the zone-boundary point k = (0, 0.5, 0). Here k is in the reciprocal axes of the conventional cell."]}, "run_times": {"relaxation_and_ground_state": ["The learned potential PET-OMat, first guess at the structure, which DFT may not use (57 atoms): 40 s on 4 vCPUs (Intel Xeon).", "r²SCAN+U single point, 5 runs (57 atoms, 16 k-points, spin-polarised): 42 s to 2.1 min each on 16 vCPUs, summing to 6.5 min.", "r²SCAN+U single point (57 atoms, 16 k-points, spin-polarised): 4.3 min on 4 vCPUs (AMD EPYC).", "r²SCAN+U single point, 2 runs (57 atoms, spin-polarised): 5 s (16 k-points) and 15 s (126 k-points) on one H100 GPU.", "r²SCAN+U search for the lowest filling of the orbitals, 2 runs (57 atoms, 9 k-points, spin-polarised, light settings): 84 s to 12 min each on 16 vCPUs.", "r²SCAN+U relaxation (57 atoms, 56 k-points, spin-polarised, 10 steps): 14 min on 16 vCPUs (Intel Xeon).", "r²SCAN+U single point, 81 runs: from 61 s (57 atoms, 16 k-points, spin-polarised, light settings) to 17 min (114 atoms, 81 k-points, spin-polarised) on 16 vCPUs, summing to 5.1 h.", "r²SCAN+U relaxation, 2 runs (114 atoms, 49 k-points, spin-polarised, 16 steps): 27 to 38 min each on 32 vCPUs (Intel Xeon).", "r²SCAN+U relaxation, 5 runs (57 atoms, spin-polarised): from 6.0 min (25 k-points, 10 steps) to 19 min (56 k-points, 13 steps) on 16 vCPUs (Intel Xeon), summing to 66 min.", "r²SCAN+U single point with band energies, 2 runs (57 atoms, 56 k-points, spin-polarised): 7.0 min (bands at 46 k-points) and 10 min (bands at 108 k-points) on 16 vCPUs (Intel Xeon).", "Together these used 148 vCPU-hours and 20 s of an H100."]}}